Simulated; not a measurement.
{"material": "amorphous Sb₂₉Ge₂₆Te₂₄Se₂₁", "nominal_atomic_percent": {"Ge": 26.0, "Sb": 29.0, "Se": 21.0, "Te": 24.0}, "how_its_cells_were_made": "A learned potential (a NEP) cooled 6 melts of about 100 atoms (starting temperature 1200 K) at 0.7 K/ps, under 0.3 GPa, and another, PET-MAD, annealed them. VASP, in r²SCAN+rVV10 without spin, then relaxed each glass's atoms and volume at 0 K. The melts were cooled under a load, which was chosen to bring six trial glasses near their measured densities. So fast a quench leaves more disorder than a real glass has, and the composition may really crystallise or unmix.", "cell": "Number 6 of 6. One cell's values scatter about the glass's.", "atoms_in_the_cell": {"Ge": 27, "Sb": 30, "Se": 22, "Te": 25}, "structure": {"method": "A learned potential's quench, last relaxed in r²SCAN+rVV10 by our DFT code.", "cubic_cell_side_angstrom": 14.775, "positions_angstrom": {"Ge": [[2.09, 12.66, 1.11], [10.54, 6.52, 13.34], [1.11, 4.3, 4.57], [3.27, 5.49, 13.33], [9.11, 4.41, 3.56], [6.69, 10.08, 4.04], [8.03, 12.31, 8.77], [0.33, 8.19, 11.14], [14.53, 7.23, 7.23], [8.19, 13.96, 12.41], [0.05, 13.48, 7.58], [10.23, 4.12, 1.37], [5.46, 5.89, 9.5], [1.22, 14.37, 12.66], [7.85, 0.95, 9.3], [10.16, 0.71, 4.36], [13.19, 5.3, 10.64], [7.2, 2.79, 3.16], [7.4, 6.88, 8.23], [11.13, 9.82, 11.4], [8.39, 2.96, 11.89], [13.02, 10.25, 13.45], [1.57, 13.49, 5.65], [4.82, 0.39, 14.28], [10.72, 8.75, 7.43], [4.57, 0.46, 4.47], [8.98, 6.83, 4.47]], "Sb": [[2.33, 10.23, 4.55], [13.1, 3.55, 4.35], [12.73, 1.1, 10.08], [13.22, 7.58, 3.56], [0.8, 1.61, 10.4], [0.14, 2.94, 7.76], [5.21, 9.67, 10.42], [5.64, 12.5, 10.21], [13.91, 0.88, 3.71], [6.5, 11.3, 14.53], [0.02, 3.9, 12.8], [14.71, 12.03, 12.07], [10.8, 10.73, 4.09], [2.44, 8.57, 1.14], [10.49, 3.1, 5.5], [3.29, 7.18, 8.47], [7.72, 13.13, 6.21], [12.74, 5.09, 1.94], [0.71, 1.92, 1.32], [13.69, 11.15, 8.48], [3.28, 4.75, 6.95], [9.4, 1.57, 0.71], [9.14, 10.15, 0.54], [0.53, 6.8, 13.6], [6.81, 9.45, 8.01], [5.87, 7.81, 13.95], [1.32, 10.55, 10.0], [7.44, 10.99, 11.85], [13.13, 0.72, 7.23], [5.01, 5.99, 4.98]], "Se": [[3.35, 11.97, 6.19], [2.31, 0.97, 5.39], [7.28, 5.55, 6.19], [9.47, 14.03, 9.69], [13.35, 2.8, 14.68], [9.41, 10.32, 9.28], [8.94, 3.0, 9.46], [10.25, 13.67, 5.94], [12.67, 4.01, 8.62], [6.99, 13.87, 0.03], [9.05, 5.93, 0.3], [5.05, 2.93, 4.18], [10.94, 8.52, 2.71], [8.83, 11.7, 2.66], [6.55, 0.87, 11.35], [9.71, 6.69, 8.55], [9.38, 8.36, 12.39], [7.95, 0.49, 3.46], [6.72, 0.56, 7.25], [11.69, 0.11, 2.58], [1.35, 6.62, 5.32], [8.98, 9.86, 5.79]], "Te": [[0.04, 10.2, 0.84], [10.2, 1.05, 12.83], [14.35, 9.73, 6.1], [4.24, 10.64, 2.35], [3.49, 0.22, 1.89], [3.4, 9.12, 13.3], [14.62, 14.13, 0.19], [4.87, 8.71, 5.95], [1.0, 5.05, 1.95], [2.03, 14.17, 9.16], [12.18, 6.52, 5.96], [12.47, 13.13, 10.84], [1.5, 5.95, 10.26], [12.68, 7.41, 14.57], [10.97, 4.44, 11.94], [3.5, 13.02, 13.09], [2.65, 2.87, 13.49], [6.79, 2.78, 0.53], [7.18, 7.84, 2.72], [0.54, 12.33, 3.52], [5.8, 5.54, 12.12], [4.61, 5.99, 0.88], [4.95, 3.43, 8.91], [11.23, 11.93, 14.52], [12.66, 7.98, 9.95]]}}, "density": {"method": "The volume that VASP's r²SCAN+rVV10 gave after the learned potential's quench.", "known_error": "It was about 4% under the measured density in 32 chalcogenide glasses and films.", "g_per_cm3": 5.43}, "thermal_conductivity": {"method": "Calculated by the harmonic theory of Allen and Feldman, in r²SCAN+rVV10 without spin, by our plane-wave PAW DFT code. That relaxed the cell's atoms again at its volume, to 0.003 eV/Å, and found its force constants by perturbation theory, at 300 eV and Γ. They were interpolated to 4×4×4 wavevectors. The long-ranged forces of the Born charges are left out in this cell, where the filled and empty levels at that k-point, which may be a defect's, lie within 0.5 eV, and the levels there are smeared by 0.05 eV. A mode's diffusivity sums its couplings to the others by the heat flux, and we gave that sum's delta function a Gaussian's standard deviation of 0.31 meV, which is four spacings of the lower half of the modes. The modes have Bose–Einstein statistics, and the structure is frozen at every temperature. Anharmonicity, the long free paths of sound waves, any electrons' heat and a film's interfaces are left out.", "known_error": "It usually reads low, and it failed its check on changes. For about 35 chalcogenide glasses and films at room temperature, it gave a median of about 0.75 of the measured value, and 0.6 to 1.15 for eight in ten. Most bulk selenides read about 0.7, as did Ge₂Sb₂Te₅, the best-measured film, while one laboratory's films and two Te-rich glasses mostly read high. It followed the changes among bulk Ge–Ga–Se glasses, but among like tellurides it did worse than assuming none. Other temperatures are unchecked, and many such glasses soften or crystallise below 600 K.", "at_300_k_w_per_m_k": 0.156, "along_x_y_and_z_at_300_k_w_per_m_k": [0.146, 0.154, 0.167], "by_temperature_w_per_m_k": {"100 K": 0.145, "150 K": 0.151, "200 K": 0.154, "250 K": 0.155, "300 K": 0.156, "400 K": 0.156, "500 K": 0.157, "600 K": 0.157}}, "run_times": ["r²SCAN+rVV10 relaxation, perturbation theory and Allen–Feldman sums in our DFT code (104 atoms): 2,759 s on 16 vCPUs (AMD EPYC)."]}